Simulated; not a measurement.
{"series": "Rh(EtCp)(chd)* + O* → Rh(cyclo[C(CHCH3)CHCHCHCH])(chd)* + OH* (EtCp is ethylcyclopentadienyl, C7H9) (chd is 1,3-cyclohexadiene, C6H8) on Rh(111)", "what_changes": "the layer that covers the face", "about": "These values are gathered from the members' own records, and the series may have further members that aren't given here. A pair of members is compared in the methods that have both. The methods disagree on it if two put it in opposite orders, each by more than any stated margin, and it's otherwise too close to tell if one is within that margin. Signs are counted likewise. A percentage is null where the mean size is within the margin. Agreement between methods doesn't show that they're right.", "quantities": [{"quantity": "the top above the reactants, in eV", "methods_and_checks": ["Plane-wave PAW DFT. rev-vdW-DF2 made the structures and vibrations, from starts that learned potentials proposed, and r²SCAN+rVV10, optB88-vdW and RPBE are single points on those structures. optB88-vdW is close kin to rev-vdW-DF2, so their agreement shows little. RPBE has no dispersion, so it binds large fragments too weakly, to the slab and to each other. A star marks what is adsorbed. Energies are electronic, with no zero-point energy unless they say so. PET-MAD ran with D3 dispersion. A covered cell keeps its whole layer, and no barrier to getting through that is counted. Against 15 barriers of small molecules on Ru, Rh, Ir and NiAl, derived from measurements (three are those of functionals that match molecular beams, one of them RPBE), the mean absolute error was 0.41 eV (46% of the mean size) in rev-vdW-DF2, 0.50 (55%) in r²SCAN+rVV10, 0.35 (39%) in optB88-vdW and 0.16 (18%) in RPBE. On average rev-vdW-DF2 put the 7 from the gas 0.56 eV (77%) too low, the 5 splittings on the surface 0.29 eV (31%) too low and the 3 recombinations 0.28 eV (22%) too high. In rev-vdW-DF2, 29 differences between them of over 0.2 eV (0.87 on average) were 58% off, and 86% had the right sign. So rev-vdW-DF2 missed our pass mark (0.2 eV and 25%, with differences under 50% off and 85% right in sign). RPBE met it. Trends between faces are barely tested. No measured case had a halogen, a precursor or a large ligand, or was on Mo or a silicide. That check is of clean faces. Among spectators only two values were checked, water's binding among O on Ru and CO's barrier to burning among O on Rh (with 0.44 of a layer, against the measured 0.5), and the mean absolute error was 0.18 eV (20% of the mean size) in rev-vdW-DF2, 0.33 (37%) in r²SCAN+rVV10, 0.18 (21%) in optB88-vdW and 0.27 (30%) in RPBE. These are too few for a pass."], "members": [{"member": "none", "rev-vdW-DF2": 1.06, "r²SCAN+rVV10": 1.12, "optB88-vdW": 1.09, "RPBE": 1.09}, {"member": "O*, 12 in the cell, or 7.6 a nm²", "note": "Its own record lists doubts. ", "rev-vdW-DF2": 0.91, "r²SCAN+rVV10": 1.0, "optB88-vdW": 0.95, "RPBE": 1.03}], "agreement": {"margin": 0.05, "all methods but RPBE": {"on_each_member's_sign": {"agree": 2, "disagree": 0}, "on_each_pair's_order": {"agree": 1, "disagree": 0}}, "all methods": {"on_each_member's_sign": {"agree": 2, "disagree": 0}, "on_each_pair's_order": {"agree": 1, "disagree": 0}}, "r²SCAN+rVV10 against rev-vdW-DF2": {"on_each_member's_sign": {"agree": 2, "disagree": 0}, "on_each_pair's_order": {"agree": 1, "disagree": 0}, "mean_difference": 0.075, "mean_absolute_difference_as_percent_of_the_mean_size": 7.6, "mean_absolute_difference_in_changes_between_members_as_percent_of_their_mean_size": 20.0}, "optB88-vdW against rev-vdW-DF2": {"on_each_member's_sign": {"agree": 2, "disagree": 0}, "on_each_pair's_order": {"agree": 1, "disagree": 0}, "mean_difference": 0.035, "mean_absolute_difference_as_percent_of_the_mean_size": 3.6, "mean_absolute_difference_in_changes_between_members_as_percent_of_their_mean_size": 6.7}, "RPBE against rev-vdW-DF2": {"on_each_member's_sign": {"agree": 2, "disagree": 0}, "on_each_pair's_order": {"agree": 1, "disagree": 0}, "mean_difference": 0.075, "mean_absolute_difference_as_percent_of_the_mean_size": 7.6, "mean_absolute_difference_in_changes_between_members_as_percent_of_their_mean_size": 60.0}}}]}